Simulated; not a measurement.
{"formula": "FeTe2O5Br", "space_group": "P2_1/c", "property": "relaxed structure and ground state", "method": {"name": "PBE+D3", "program": "dft", "in_general": "The crystal is relaxed with density functional theory in a plane-wave PAW code, using PBE+D3, with spin. That is PBE, a GGA functional, with the D3(BJ) correction for dispersion forces. DFT starts from a learned potential's guess (PET-MAD or PET-OMat) where that lies near the starting structure, and from the starting structure too where the guess goes far. A few collinear magnetic orders are tried wherever a moment survives, and the relaxation keeps the starting symmetry unless such an order lowers it. All this is at 0 K, for perfectly ordered crystals, without zero-point energy, spin–orbit coupling or a Hubbard U."}, "caution": "Some of these results are doubtful; see the notes after them.", "structure": {"cell": {"a": 13.351, "b": 6.635, "c": 14.362, "beta": 107.94}, "sites": [["Fe", "4e", 0.065, 0.2074, 0.1453], ["Fe", "4e", 0.1194, 0.0051, 0.4715], ["Te", "4e", 0.1107, 0.6898, 0.2148], ["Te", "4e", 0.1977, 0.5199, 0.5201], ["Te", "4e", 0.2867, 0.2145, 0.3588], ["Te", "4e", 0.3641, 0.0314, 0.6393], ["Br", "4e", 0.3865, 0.6381, 0.7774], ["Br", "4e", 0.4355, 0.7279, 0.0406], ["O", "4e", 0.0142, 0.2429, 0.2543], ["O", "4e", 0.0367, 0.5106, 0.1062], ["O", "4e", 0.0883, 0.703, 0.4463], ["O", "4e", 0.1002, 0.5739, 0.636], ["O", "4e", 0.1117, 0.2168, 0.0179], ["O", "4e", 0.1909, 0.0162, 0.3759], ["O", "4e", 0.2169, 0.2224, 0.7235], ["O", "4e", 0.2138, 0.047, 0.8909], ["O", "4e", 0.2283, 0.5948, 0.0898], ["O", "4e", 0.3394, 0.2375, 0.546]], "relaxed_in": "PBE+D3", "starting_structure": "a measured one from the Crystallography Open Database", "before_relaxation": {"space_group": "P2_1/c", "cell": {"a": 13.396, "b": 6.597, "c": 14.29, "beta": 108.12}, "sites": [["Fe", "4e", 0.0621, 0.2052, 0.1437], ["Fe", "4e", 0.1178, 0.0015, 0.4757], ["Te", "4e", 0.1083, 0.6904, 0.2137], ["Te", "4e", 0.197, 0.5167, 0.5191], ["Te", "4e", 0.2802, 0.2119, 0.3582], ["Te", "4e", 0.3624, 0.0342, 0.6384], ["Br", "4e", 0.3824, 0.6451, 0.7782], ["Br", "4e", 0.4348, 0.7174, 0.0434], ["O", "4e", 0.0119, 0.2437, 0.2538], ["O", "4e", 0.037, 0.5127, 0.1031], ["O", "4e", 0.089, 0.7015, 0.4479], ["O", "4e", 0.0973, 0.5774, 0.6362], ["O", "4e", 0.111, 0.2134, 0.0186], ["O", "4e", 0.1872, 0.0172, 0.3778], ["O", "4e", 0.2097, 0.2294, 0.7245], ["O", "4e", 0.2108, 0.0527, 0.8921], ["O", "4e", 0.2281, 0.5882, 0.0908], ["O", "4e", 0.3348, 0.2381, 0.545]]}}, "values": {"volume_Å3_per_atom": 16.81, "density_g_per_cm3": 5.17, "formation_energy_eV_per_atom": -0.997, "band_gap_eV": 1.0, "least_direct_gap_eV": 1.0, "magnetic_order": "antiferromagnetic", "net_spin_moment_μB_per_formula_unit": 0.0, "largest_atomic_spin_moment_μB": 3.64}, "measured": ["Measured at 291 K: a = 13.396 Å, b = 6.597 Å, c = 14.290 Å and β = 108.12° (Becker et al., Journal of the American Chemical Society, 2006; COD 4101394). The relaxed volume is 0.8% larger. In the measured cell, the relaxed fractional coordinates put every atom within 0.12 Å of its measured place."], "notes_on_the_results": {"notes": ["Relaxed FeTe₂O₅Br: space group P2_1/c, 72 atoms in the primitive cell, 16.81 Å³ per atom, 5.17 g/cm³", "Neighbours: Fe1 has 6 O at 1.90 to 2.11 Å [FeO₆ octahedron, uneven bonds, angles 77 to 109°]. Fe2 has 6 O (5 at 1.90 to 2.06 and 1 at 2.51 Å) [FeO₆ octahedron, uneven bonds, angles 72 to 107°]. Te1 has 3 O (1 at 1.89, 1 at 1.91 and 1 at 1.97 Å) [TeO₃ trigonal pyramid]. Te2 has 4 O (2 at 1.94, 1 at 1.98 and 1 at 2.43 Å) [TeO₃ trigonal pyramid]. Te3 has 3 O (1 at 1.90, 1 at 1.92 and 1 at 1.99 Å) and 1 Br at 3.09 Å [TeO₃ trigonal pyramid]. Te4 has 2 O at 1.87 and 1.92 Å (97° apart) and 3 Br (1 at 2.59, 1 at 3.24 and 1 at 3.25 Å) [TeO₂Br trigonal pyramid]. Br1 has 3 Te (1 at 3.09, 1 at 3.24 and 1 at 3.25 Å). Br2 has 1 Te at 2.59 Å. O1, O6, O7 and O9 have 1 Te at 1.89 to 1.92 Å and 1 Fe at 1.90 to 2.05 Å (Te–O–Fe 122 to 137°). O2 has 1 Te at 1.97 Å and 3 Fe (1 at 2.04, 1 at 2.09 and 1 at 2.51 Å). O3 and O5 have 1 Te at 1.94 Å and 2 Fe at 1.98 to 2.11 Å. O4 has 2 Te at 1.91 and 2.43 Å and 1 Fe at 1.94 Å. O8 has 2 Te at 1.98 and 1.99 Å (127° apart). O10 has 1 Te at 1.87 Å. The shortest Fe–Fe distance is 3.20 Å.", "Formation energy: −0.997 eV per atom, from ferromagnetic bcc Fe (space group Im-3m), trigonal Te (space group P3_121), solid Br₂ (space group Cmce) and O₂ molecules.", "D3's coefficients for Fe aren't steady in this crystal. As its lengths go from 85% to 102%, their change moves D3's energy by 25 meV per atom, by the program s-dftd3. In our tests of HSE06+D3, crystals in which it moved by over 8 meV per atom typically came out 2% larger in volume than in r²SCAN+rVV10, and others 3% smaller. So this cell and its energy may be false.", "Magnetism: antiferromagnetic, with no net moment. Spins are opposed in all of the Fe1–Fe2 pairs at 3.20 Å and in all at 3.39 Å. The moments within atomic spheres, whose radii are about 0.4 of each atom's shortest bond and so grow with it, are Fe1 ±3.63, Fe2 ±3.61, O1 ±0.15, O2 ±0.03, O4 ±0.11, O5 ±0.04, O6 ±0.17, O7 ±0.09, O9 ±0.11 μB.", "This is the lowest state found from 54 collinear starts. On the structure relaxed from parallel spins, rougher runs with fewer k-points give the states these energies in meV per Fe, by the share of pairs that are opposed: this order (all of Fe1–Fe2 at 3.17 Å, half at 4.72 Å and none of Fe2–Fe2 at 9.96 Å), −58; all of Fe1–Fe2 at 3.17 Å, all at 4.72 Å and all of Fe2–Fe2 at 9.96 Å, −56; all of Fe1–Fe2 at 3.17 Å, all at 4.72 Å and none of Fe2–Fe2 at 9.96 Å, −56; parallel, 0. With each relaxed and with the full k-points, this state lies 63 meV per Fe below parallel spins. The list leaves out further states, from −53 up.", "Band gap (PBE+D3): 1.00 eV, direct. That is in the zone of the magnetic cell, which is twice as large as the crystal's primitive cell and folds its bands."], "on_the_method": {"caveats": ["D3's coefficients for Fe aren't steady in this crystal. As its lengths go from 85% to 102%, their change moves D3's energy by 25 meV per atom, by the program s-dftd3. In our tests of HSE06+D3, crystals in which it moved by over 8 meV per atom typically came out 2% larger in volume than in r²SCAN+rVV10, and others 3% smaller. So this cell and its energy may be false.", "D3's coefficients change steeply with this crystal's size, which may have given it a false cell, energy, modulus or magnetic order."]}}, "run_times": {"this_calculation": ["The learned potential PET-OMat, first guess at the structure, which DFT may not use (72 atoms): 17 s on 4 vCPUs (AMD EPYC).", "PBE+D3 single point, 57 runs: from 17 s (72 atoms, 12 k-points, light settings) to 1.9 min (144 atoms, 6 k-points, spin-polarised, light settings) on 16 vCPUs, summing to 48 min.", "PBE+D3 relaxation, 8 runs: from 1.8 min (72 atoms, 36 k-points, 5 steps) to 6.4 min (144 atoms, 6 k-points, spin-polarised, 11 steps) on 16 vCPUs, summing to 29 min.", "PBE+D3 single point with band energies, 2 runs (144 atoms, 24 k-points, spin-polarised): 20 min (bands at 18 k-points) and 22 min (bands at 23 k-points) on 16 vCPUs (Intel Xeon).", "s-dftd3, D3 dispersion energies at several volumes (72 atoms): 2 s on 4 vCPUs (AMD EPYC).", "Together these used 32 vCPU-hours."]}}